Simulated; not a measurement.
{"formula": "C7H7KO6S", "space_group": "P-1", "property": "band gap under pressure", "method": {"name": "r²SCAN+rVV10, from cells of slightly less and more volume with the shape and atoms relaxed, at 0 K", "program": "dft", "known_error": "In our tests of r²SCAN on nine mostly stiff crystals without moments, the gap's dE/d ln V was on average 1.0 eV from the measured one and its dE/dP 7 meV per GPa, though a soft crystal's error per GPa can be many times that."}, "notes": ["The remaining notes are on the crystal's structure and ground state.", "The gap in r²SCAN+rVV10 is typically 20 to 30% too narrow, by our tests."], "caution": "Some of these results are doubtful; see the notes after them.", "structure": {"cell": {"a": 5.941, "b": 6.537, "c": 12.358, "alpha": 92.8, "beta": 96.39, "gamma": 106.06}, "sites": [["K", "2i", 0.1013, 0.3149, 0.1086], ["H", "2i", 0.1899, 0.8581, 0.2483], ["H", "2i", 0.3358, 0.3584, 0.4679], ["H", "2i", 0.3585, 0.8747, 0.4417], ["H", "2i", 0.4066, 0.8323, 0.7132], ["H", "2i", 0.4204, 0.7381, 0.8746], ["H", "2i", 0.5081, 0.3822, 0.6636], ["H", "2i", 0.4781, 0.0114, 0.1302], ["C", "2i", 0.0208, 0.7539, 0.4981], ["C", "2i", 0.0755, 0.8082, 0.3103], ["C", "2i", 0.1172, 0.7603, 0.6147], ["C", "2i", 0.1683, 0.2651, 0.7183], ["C", "2i", 0.1696, 0.8167, 0.4186], ["C", "2i", 0.2232, 0.3157, 0.5312], ["C", "2i", 0.3187, 0.3271, 0.6397], ["O", "2i", 0.0072, 0.2959, 0.3137], ["O", "2i", 0.1511, 0.0988, 0.9062], ["O", "2i", 0.253, 0.4832, 0.907], ["O", "2i", 0.3508, 0.8314, 0.6331], ["O", "2i", 0.4639, 0.7056, 0.1406], ["O", "2i", 0.5247, 0.85, 0.8386], ["S", "2i", 0.2867, 0.2851, 0.8578]], "relaxed_in": "r²SCAN+rVV10", "starting_structure": "a measured one from the Crystallography Open Database"}, "values": {"gap_slope_with_pressure_meV_per_GPa": -30.6, "gap_slope_with_log_volume_eV": 0.51, "least_direct_gap_slope_with_log_volume_eV": 0.51, "hydrostatic_bulk_modulus_GPa": 16.7}, "ground_state": {"method": "r²SCAN+rVV10", "program": "dft", "energy_above_hull_meV_per_atom": 145, "band_gap_eV": 3.58, "magnetic_order": "none"}, "notes_on_the_results": {"notes": ["With 2% less and more volume (steps of 0.02 in ln V), and the shape and atoms relaxed, the pressure changes by +0.35 and −0.32 GPa, which is a bulk modulus of 16.7 GPa. Each 1% of volume changes a by 0.71%, b by 0.09% and c by 0.22%, and the angles too.", "The r²SCAN+rVV10 gap changes by −8 meV when squeezed and by +12 meV when stretched, so dE/d ln V is 0.51 eV and dE/dP is −30.6 meV per GPa.", "The gap stays direct, so the least direct gap has nearly the same slope.", "A slope of under 1 eV in the volume is within the method's error, so even its sign is unsure.", "The remaining notes are on the crystal's structure and ground state.", "Its volume ends 6% smaller than in the measured structure from which it began."]}, "run_times": {"this_property": ["r²SCAN+rVV10 relaxation in a fixed cell, 11 runs (44 atoms, 100 k-points): from 42 s (5 steps) to 1.7 min (8 steps) on 16 vCPUs, summing to 13 min.", "r²SCAN+rVV10 single point with band energies, 3 runs (44 atoms, 24 k-points, bands at 61 k-points): 16 to 21 s each on 16 vCPUs, summing to 58 s.", "Together these used 3.7 vCPU-hours."]}}